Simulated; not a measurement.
{"formula": "Rb3VS3", "space_group": "P2_1/c", "property": "Bader charges", "method": {"name": "r²SCAN+rVV10, with Bader's analysis of the density", "program": "our DFT code", "known_error": "In our tests on over 100 crystals, our DFT code's and VASP's mean charges of an element differed by 0.01 e in the median, and by about 0.3 e at most, in perchlorates, where our DFT code's match a calculation with all the electrons."}, "notes": ["Sites are numbered by element in the order of the structure's list, and are given only where an element's atoms differ by 0.05 e or more.", "A Bader charge is not an oxidation state: in a salt it's usually smaller, and in an alloy it also counts how the atoms share the space.", "Our own script averages the atoms' charges, and gives any maximum of the density on a bond between two like atoms of a non-metal or metalloid to those atoms.", "The remaining notes are on the crystal's structure and ground state.", "Without a U, the gap in r²SCAN+rVV10 of a compound with moments on an open d shell can be several times too narrow.", "r²SCAN+rVV10 can choose the wrong magnetic order, or give one to a crystal that really has none."], "values": {"mean_charges_e": {"Rb": 0.8, "V": 1.44, "S": -1.28}, "charges_of_unlike_sites_e": {"S1": -1.31, "S2": -1.25, "S3": -1.29}, "mean_basin_volumes_Å3": {"Rb": 28.8, "V": 11.4, "S": 37.6}}, "structure": {"cell": {"a": 7.908, "b": 12.934, "c": 10.309, "beta": 126.89}, "sites": [["Rb", "4e", 0.1032, 0.1398, 0.4847], ["Rb", "4e", 0.1372, 0.0757, 0.8842], ["Rb", "4e", 0.3734, 0.6853, 0.5728], ["V", "4e", 0.4392, 0.0545, 0.3495], ["S", "4e", 0.1483, 0.1578, 0.1946], ["S", "4e", 0.3644, 0.6124, 0.883], ["S", "4e", 0.3815, 0.5499, 0.2582]], "relaxed_in": "r²SCAN+rVV10", "starting_structure": "a calculated one from the Alexandria database"}, "ground_state": {"method": "r²SCAN+rVV10", "program": "our DFT code", "energy_above_hull_meV_per_atom": 0, "magnetic_order": "antiferromagnetic"}, "run_times": {"this_property": ["Our DFT code, r²SCAN+rVV10 single point with Bader charges (28 atoms, 48 k-points, spin-polarised): 3.2 min on 16 vCPUs (Intel Xeon)."]}}